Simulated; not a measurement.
{"formula": "Cu3CrSe4", "space_group": "I-42m", "property": "Bader charges", "method": {"name": "r²SCAN, with Bader's analysis of the density", "program": "our DFT code", "known_error": "In our tests on over 100 crystals, our DFT code's and VASP's mean charges of an element differed by 0.01 e in the median, and by about 0.3 e at most, in perchlorates, where our DFT code's match a calculation with all the electrons."}, "notes": ["A Bader charge is not an oxidation state: in a salt it's usually smaller, and in an alloy it also counts how the atoms share the space.", "Our own script averages the atoms' charges, and gives any maximum of the density on a bond between two like atoms of a non-metal or metalloid to those atoms.", "Electrons between the atoms, as in an electride, count as an atom's unless the density has a maximum there.", "The remaining notes are on the crystal's structure and ground state.", "Without a U, r²SCAN can turn an insulating sulfide or selenide with moments into a metal, as r²SCAN did GaV₄S₈ in our tests, though most such metals had no gap in HSE06 either.", "r²SCAN can give a metal moments that are too large, or that the real one lacks, and can choose the wrong order."], "caution": "The crystal's structure or ground state is in some doubt; see the notes after the results.", "values": {"mean_charges_e": {"Cu": 0.49, "Cr": 1.19, "Se": -0.67}, "mean_basin_volumes_Å3": {"Cu": 14.5, "Cr": 12.4, "Se": 27.5}}, "structure": {"cell": {"a": 5.511, "c": 10.924}, "sites": [["Cu", "2a", 0, 0, 0], ["Cu", "4d", 0, 0.5, 0.25], ["Cr", "2b", 0, 0, 0.5], ["Se", "8i", 0.246, 0.246, 0.3762]], "relaxed_in": "r²SCAN", "starting_structure": "a calculated one from the Open Quantum Materials Database"}, "ground_state": {"method": "r²SCAN", "program": "our DFT code", "energy_above_hull_meV_per_atom": 102, "magnetic_order": "ferromagnetic", "kind_of_order_is_decided_in_this_method": false}, "notes_on_the_results": {"notes": ["The remaining notes are on the crystal's structure and ground state.", "Another structure of this formula, one built by analogy with a form of Cu₃VSe₄, in space group P-43m, lies 57 meV per atom below the crystal.", "The magnetic order is undecided, since the lowest states are too close to rank with confidence."]}, "run_times": {"this_property": ["Our DFT code, r²SCAN single point with Bader charges (8 atoms, 600 k-points, spin-polarised): 1.7 min on 16 vCPUs (Intel Xeon)."]}}